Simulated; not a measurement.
{"formula": "Ce2Ir5B2", "space_group": "R-3m", "property": "optical response and colour of a metal", "method": {"name": "r²SCAN", "program": "dft", "known_error": "In our tests on 21 metals, its reflectance near 633 nm missed the measured one by 4 percentage points in the median, but by 19 to 28 in copper, TiN and AuAl₂, and in an earlier test by 38 in VN."}, "notes": ["The spectrum is that of independent particles, without local fields or spin–orbit coupling. The free electrons' damping isn't calculated, but taken as 0.1 eV. The transitions between bands are smeared by 0.1 eV, and their lifetimes, which would smooth peaks and dips, are left out.", "A reflectance is a flat surface's at normal incidence, and the colour is that of its mirror reflection in daylight. They and ε are means over polarisations. The film is free-standing and has that mean ε, and the sunlight is AM1.5G. The sphere is far smaller than the wavelength, and a value for a range is a mean over photon energy.", "These are the figures of the magnetic order that is given, and can change much with that order. The plasma energy and colour can be far off if the moments are false. Correlation, which makes the electrons of a narrow f band heavier, is left out, so the real plasma energies are probably lower. r²SCAN misplaces the f levels of Ce, so the transitions from or to them are unreliable.", "The lowest plasmon is taken as the first energy at which ε₁ rises through zero with an ε₂ under 2, or under 5 if that zero is sharp. The strongest peak of energy loss can lie far higher. Over 8 eV ε₁ often grazes zero, so the plasmon can be many eV wide, and another zero could have counted. Its energy hasn't been tested against measurement.", "The remaining notes are on the crystal's structure and ground state.", "r²SCAN leaves the 4f electron of trivalent Ce at the Fermi level, which can make an insulator a metal. A partly filled 4f shell has several states in r²SCAN, and a calculation can end in one that is up to 0.1 eV per atom above the lowest.", "r²SCAN can give a metal moments that are too large, or that the real one lacks, and can choose the wrong order."], "caution": "The crystal's structure or ground state is in some doubt; see the notes after the results.", "values": {"unscreened_plasma_energy_of_free_electrons_eV": 1.68, "least_unscreened_plasma_energy_over_polarisations_eV": 1.6, "polarisation_of_plasmon_and_onset": "along c", "lowest_plasmon_eV": 13.99, "interband_onset_eV": null, "reflectance_percent": {"450 nm": 56, "550 nm": 58, "633 nm": 59, "650 nm": 59}, "permittivity_at_633_nm": {"ε1": 3.7, "ε2": 31}, "interband_ε2": {"0.5 eV": 47, "0.75 eV": 46, "1 eV": 52, "1.25 eV": 45, "1.5 eV": 38, "2 eV": 30, "3 eV": 20, "5 eV": 9.1}, "colour_CIELAB": {"L*": 81, "a*": 0, "b*": 2, "C*": 2}, "sunlight_absorbed_by_an_opaque_piece_percent": 40, "daylight_through_a_10_nm_film_percent": 15, "width_of_hyperbolic_range_eV": 0.0, "absorption_of_a_small_sphere_in_water_um2_per_um3": {"400 to 700 nm": 10, "700 to 1350 nm": 3.0}, "mean_interband_ε2_from_800_to_2500_nm": 46}, "structure": {"cell": {"a": 5.492, "c": 31.444}, "sites": [["Ce", "6c", 0, 0, 0.3476], ["Ce", "6c", 0, 0, 0.4499], ["Ir", "3a", 0, 0, 0], ["Ir", "9d", 0.5, 0, 0.5], ["Ir", "18h", 0.164, 0.836, 0.929], ["B", "6c", 0, 0, 0.1177], ["B", "6c", 0, 0, 0.2167]], "relaxed_in": "r²SCAN", "starting_structure": "a measured one from the Crystallography Open Database"}, "ground_state": {"method": "r²SCAN", "program": "dft", "energy_above_hull_meV_per_atom": 0, "magnetic_order": "ferromagnetic", "kind_of_order_is_decided_in_this_method": false}, "notes_on_the_results": {"notes": ["The free electrons' plasma energy is 1.68 eV (1.6 across c and 1.8 along c). The plasmon is given for light polarised along c, where the crystal conducts best. That polarisation's ε₁ first rises through zero at 0.10 eV, but with an ε₂ of 223 that is too damped to count as a plasmon. The lowest zero that is sharp, or has little loss, is the plasmon at 13.99 eV.", "Up to 8 eV, the mean ε₂ of the transitions between bands has a local peak of 52 at 1.0 eV. For light polarised along c, the ε₂ of the transitions between bands is already over 1 at 0.3 eV, the lowest energy that is looked at, so no onset is given. A clear window, in which it stays under 1 just above the plasmon, is looked for only where the plasmon lies under 5 eV.", "At 633 nm, by axis, ε is 7.1 + 31i across c and −3.1 + 31i along c. Depending on the polarisation, it reflects 58% across c and 62% along c, a contrast of 5 points by the unrounded values.", "The absorption of a small sphere of it in water has no strong, clear peak between 0.5 and 5 eV, but rises to 58 μm² per μm³ by 5 eV. The sphere's plasmon needs ε₁ near −3.5 and a small ε₂.", "From 1.26 eV to 2.86 eV, ε₁ is negative for one polarisation and positive for another, and that is the widest of several such stretches. But to count as hyperbolic it has to be larger in size than ε₂ in both, and no such range is 0.05 eV wide. Within that stretch it comes nearest at 2.12 eV, where ε is 6.1 + 29i across c and −4.2 + 27i along c.", "The remaining notes are on the crystal's structure and ground state.", "The magnetic order is undecided, since the lowest states are too close to rank with confidence."]}, "run_times": {"this_property": ["r²SCAN single point with independent-particle optics (18 atoms, 392 k-points, 181 empty bands, k·p interpolation between the k-points, spin-polarised): 68 min on 16 vCPUs (AMD EPYC)."]}}